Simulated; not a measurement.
{"formula": "LiGa", "space_group": "Fd-3m", "property": "orbital make-up of the electronic states", "method": {"name": "r²SCAN, with Löwdin's projections of the states", "program": "our DFT code", "known_error": "In our tests on 61 crystals, our DFT code and VASP agreed within 0.05 eV on a centre and 1 point on a share nine times in ten, but another choice of orbitals often changes a share by 10 to 60% of itself, and typically moves a centre by 0.1 eV, or by 0.3 for an early metal's d and 0.7 for a metal's p."}, "notes": ["Our DFT code projects the states on free atoms' orbitals, made orthogonal by Löwdin's method, and our own script averages over energy, so counts and shares are approximate.", "A shell's centre is the mean energy of the middle 80% of its filled states, over all its element's atoms, and its marks are the means around their 10% and 90% points. Its count includes its share of the bonds, so a formally empty shell has one too.", "Energies are from the Fermi level, and states are counted down to −17 eV. A shell may have gaps between its marks, so its centre is a mean and needn't be a level. Weight in a distant band can pull a mark far out, and the centre too.", "Densities of states are of both spins, and are converged to about 5%, except beside narrow peaks and in dips. Those at the Fermi level are averaged over about 0.1 eV, so beside a steep edge they take in its tail.", "The rest of the states lies in shells that aren't named, such as most elements' outer s, or in no orbital, as between the atoms. Most metals' empty p shells aren't projected on, so their neighbours' counts and shares take in part of that weight."], "values": {"filled_shells": {"Ga 4s": {"electrons_per_atom": 1.1, "centre_eV": -7.77, "lower_mark_eV": -10.2, "upper_mark_eV": -3.7}, "Ga 4p": {"electrons_per_atom": 2.6, "centre_eV": -3.97, "lower_mark_eV": -8.1, "upper_mark_eV": -1.6}}, "states_at_the_fermi_level_per_eV_per_atom": 0.084, "mean_states_per_eV_per_atom_in_ranges_from_the_fermi_level": {"−1.5 to 0 eV": 0.077, "−0.3 to 0 eV": 0.029, "0 to 0.3 eV": 0.22, "0 to 1.5 eV": 0.43}, "shares_at_the_fermi_level_percent": {"Ga 4p": 40, "Ga 4s": 31, "the rest": 29}, "states_at_the_fermi_level_per_eV_per_atom_of_its_element": {"Ga 4s": 0.052, "Ga 4p": 0.067}}, "structure": {"origin_choice": 2, "cell": {"a": 6.171}, "sites": [["Li", "8a", 0.125, 0.125, 0.125], ["Ga", "8b", 0.375, 0.375, 0.375]], "relaxed_in": "r²SCAN", "starting_structure": "a measured one from the Crystallography Open Database"}, "ground_state": {"method": "r²SCAN", "program": "our DFT code", "energy_above_hull_meV_per_atom": 11, "magnetic_order": "none"}, "notes_on_the_results": {"notes": ["Within 1.5 eV of the Fermi level the density of states, per eV and atom and averaged over about 0.1 eV, is highest (0.58) at +0.60 eV. Within 1.5 eV of the Fermi level it is lowest (0.027) at −0.15 eV."]}, "run_times": {"this_property": ["Our DFT code, r²SCAN single point with density of states (4 atoms, 10×10×10 k-mesh, 18×18×18 k-mesh for the density of states): 6 s on 4 vCPUs (AMD EPYC)."]}}